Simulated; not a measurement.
{"formula": "Sm6IrO12", "space_group": "R-3", "property": "refractive index and optical absorption", "method": {"name": "r²SCAN by independent particles, moved to HSE06's gap, without excitons, local fields, phonons or spin–orbit coupling", "program": "our DFT code", "known_error": "We have no test on magnets or with 4f electrons held in the core, and in our tests on 54 other crystals with direct gaps over 1.2 eV, it missed the refractive index measured below the gap by 3% on average."}, "notes": ["Spin–orbit coupling, which is left out, may change the gap and this spectrum.", "Spin–orbit coupling, which is left out, may lower the onsets.", "The onsets share the error of HSE06's gap. In our one test on a magnet of a 4d or 5d metal HSE06's gap was about 2 eV wider than the measured one, and in 44 magnetic insulators of 3d metals it missed by 0.7 eV on average.", "The remaining notes are on the crystal's structure and ground state.", "Sm is calculated as trivalent, with its 4f electrons held in the core, so their moment and levels are left out. Its PAW file is pslibrary's, regenerated with an added f projector that was set by agreement with VASP.", "Sm's empty 4f level may really lie below the conduction band, and narrow the gap.", "With spin–orbit coupling a gap in r²SCAN is usually too narrow, so it needn't be nearer the real one than the gap without.", "The ground state's values with spin–orbit coupling are our DFT code's without it, plus the changes that VASP finds in r²SCAN, since our DFT code can't add it with our PAW files that hold 4f electrons in the core.", "The magnetic orders were compared without spin–orbit coupling, which is strong on Ir, and can change which is lowest.", "r²SCAN can choose the wrong magnetic order, or give one to a crystal that really has none."], "caution": "Some of these results are doubtful; see the notes after them.", "values": {"refractive_index_at_long_wavelengths": 2.23, "electronic_permittivity": 4.96, "refractive_index_at_589_nm": 2.54, "refractive_index_at_589_nm_by_polarisation": {"across c": 2.53, "along c": 2.55}, "birefringence_at_long_wavelengths": 0.045, "birefringence_at_589_nm": 0.054, "abbe_number": null, "onset_of_direct_absorption_at_1_per_μm_eV": 2.23, "onset_above_band_gap_eV": 0.09, "onset_of_direct_absorption_at_10_per_μm_eV": 2.35, "direct_absorption_at_589_nm_per_μm": 0, "efficiency_of_an_ideal_solar_cell_0.5_μm_thick_by_direct_absorption_percent": 17.7}, "structure": {"cell": {"a": 9.987, "c": 9.567}, "sites": [["Sm", "18f", 0.0455, 0.2565, 0.6448], ["Ir", "3a", 0, 0, 0], ["O", "18f", 0.0359, 0.2255, 0.4028], ["O", "18f", 0.0424, 0.1829, 0.8914]], "relaxed_in": "r²SCAN", "starting_structure": "a calculated one from the Alexandria database"}, "ground_state": {"method": "r²SCAN", "program": "our DFT code", "energy_above_hull_meV_per_atom": 0, "magnetic_order_without_4f_moments": "antiferromagnetic"}, "notes_on_the_results": {"notes": ["Every transition is moved up by 1.06 eV, which makes the least direct gap 2.15 eV, as in HSE06. That is also its band gap, to within 0.02 eV.", "The transition across r²SCAN's least direct gap is forbidden or nearly so: its Kane energy 2|p|²/m is under 0.01 eV. No transition at that point up to 3.0 eV higher has a mean Kane energy of 1 eV.", "The polarisations' onsets lie close together: their spread, from where one reaches 1 per μm to where all do, is 0.04 eV.", "Up to 9 eV, the mean ε₂, smoothed by 0.1 eV, has peaks of 2.0 at 2.4 eV and 5.2 at 3.2 eV.", "The mean index rises by 0.0234 from 656 to 486 nm, for an Abbe number of 65.8, which doesn't count, since the crystal absorbs at or near those wavelengths.", "Sunlight (AM1.5G) offers 11.9 mA/cm² above the band gap of 2.13 eV, of which a film 500 nm thick on a mirror, with no reflection at its front, absorbs 10.5. With only the radiative loss of a perfect absorber with that gap, a film's efficiency would be 17.7%.", "In a magnet one shift for all transitions is crude, and those within an ion's own shell, which colour many such crystals, are missing. If p, d or f levels of Ir form a band edge, spin–orbit coupling mixes them, which can brighten a weak or forbidden transition, though not one that parity forbids. The 4f electrons of Sm are held in the core, so every transition from or to them is missing, and the real crystal can absorb light below these onsets.", "The order of its spins splits polarisations that the given structure makes alike, so the spread of the onsets is unsure, and the birefringence may owe something to that order.", "The remaining notes are on the crystal's structure and ground state.", "The ground state's band edges weren't searched for again with spin–orbit coupling, so its gap with that may be too wide.", "Without a U, the gap in r²SCAN of a compound with moments on an open d shell can be several times too narrow."]}, "run_times": {"this_property": ["Our DFT code, HSE06 single point with band energies (38 atoms, 18 k-points, bands at 6 k-points, spin-polarised): 22 min on 32 vCPUs (Intel Xeon).", "Our DFT code, r²SCAN single point with independent-particle optics (38 atoms, 96 k-points, 24-point k-mesh for the optics, 341 bands, k·p interpolation between the k-points, spin-polarised): 4.3 min on 16 vCPUs (Intel Xeon).", "Our DFT code, r²SCAN single point with independent-particle optics (38 atoms, 96 k-points, 1 k-point for the optics, 119 empty bands, spin-polarised): 2.0 min on 16 vCPUs (Intel Xeon).", "Together these used 13 vCPU-hours."]}}